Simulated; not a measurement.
{"formula": "U3Si", "space_group": "I4/mcm", "property": "magnetic order and moments", "units": {"net spin moment": "μB per formula unit", "spin moment of U": "μB"}, "notes": ["An atom's calculated moment is the spin within a sphere whose radius is about 0.4 of its shortest bond. That isn't what is measured: in an ionic crystal it leaves out part of the ion's spin, a tenth in one test. So no difference from a measured moment is worked out.", "The measured volume is a single paper's, mostly at room temperature, and other papers' can differ from it by 1 or 2%.", "A ground state's magnetic order is among collinear orders.", "A ground state's net spin moment is of the spins alone.", "A ground state's spin moment of U is of the spin within an atomic sphere.", "A hybrid's magnetic order is among a few collinear orders from r²SCAN's search.", "The starting structure is a measured one from the Crystallography Open Database, with 8 atoms in the primitive cell.", "Each ground state has the lowest of a few collinear magnetic orders, which needn't be the real crystal's.", "A method without structure_from relaxed the crystal itself. Its time sums all of its runs on this crystal, with any search of magnetic orders. A method with structure_from starts from that ground state, whose runs its time leaves out, and so does one with relaxed_again_from, which then relaxes the crystal by its own method. Runs on elements and free atoms, which many crystals share, are mostly left out too. Machines differ, so like runs' times can differ severalfold. K-points are counted before symmetry."], "calculated": {"the local density approximation": [{"method": "LDA", "program": "our DFT code", "values": {"magnetic order": "none", "net spin moment": 0.0, "spin moment of U": 0.0}, "volume_above_measured_percent": -8.6, "vCPU_hours": 0.5, "longest_run": "Our DFT code, LDA single point (8 atoms, 6×6×6 k-mesh, spin-polarised, light settings): 82 s on 4 vCPUs (AMD EPYC)"}], "GGAs": [{"method": "AM05", "program": "VASP 6.6.1", "values": {"magnetic order": "none", "net spin moment": 0.0, "spin moment of U": 0.0}, "volume_above_measured_percent": -8.0}, {"method": "BLYP", "program": "our DFT code", "values": {"magnetic order": "none", "net spin moment": 0.0, "spin moment of U": 0.0}, "volume_above_measured_percent": 5.7, "vCPU_hours": 1.4, "longest_run": "Our DFT code, BLYP single point (16 atoms, 96 k-points, spin-polarised, light settings): 6.7 min on 4 vCPUs (Intel Xeon)"}, {"method": "PBE", "program": "VASP 6.6.1", "values": {"magnetic order": "none", "net spin moment": 0.0, "spin moment of U": 0.0}, "volume_above_measured_percent": -2.7}, {"method": "PBE", "program": "our DFT code", "values": {"magnetic order": "none", "net spin moment": 0.0, "spin moment of U": 0.0}, "volume_above_measured_percent": -2.7, "vCPU_hours": 0.89, "longest_run": "Our DFT code, PBE single point (16 atoms, 100 k-points, spin-polarised, light settings): 4.2 min on 4 vCPUs (Intel Xeon)"}, {"method": "PBEsol", "program": "our DFT code", "values": {"magnetic order": "none", "net spin moment": 0.0, "spin moment of U": 0.0}, "volume_above_measured_percent": -7.0, "vCPU_hours": 0.59, "longest_run": "Our DFT code, PBEsol single point (8 atoms, 6×6×6 k-mesh, spin-polarised, light settings): 1.9 min on 4 vCPUs (AMD EPYC)"}, {"method": "PBEsol", "program": "VASP 6.6.1", "values": {"magnetic order": "none", "net spin moment": 0.0, "spin moment of U": 0.0}, "volume_above_measured_percent": -7.0}, {"method": "revPBE", "program": "our DFT code", "values": {"magnetic order": "none", "net spin moment": 0.0, "spin moment of U": 0.0}, "volume_above_measured_percent": -1.5, "vCPU_hours": 0.83, "longest_run": "Our DFT code, revPBE single point (8 atoms, 200 k-points, spin-polarised, light settings): 3.1 min on 4 vCPUs (Intel Xeon)"}, {"method": "RPBE", "program": "our DFT code", "values": {"magnetic order": "none", "net spin moment": 0.0, "spin moment of U": 0.0}, "volume_above_measured_percent": -1.0, "vCPU_hours": 1.2, "longest_run": "Our DFT code, RPBE single point (16 atoms, 100 k-points, spin-polarised, light settings): 4.5 min on 4 vCPUs (Intel Xeon)"}], "GGAs with dispersion forces": [{"method": "BEEF-vdW", "program": "VASP 6.6.1", "qualified_as": {"magnetic order": "undecided"}, "values": {"magnetic order": "none", "net spin moment": 0.0, "spin moment of U": 0.0}, "volume_above_measured_percent": -1.8}, {"method": "optB86b-vdW", "program": "VASP 6.6.1", "values": {"magnetic order": "none", "net spin moment": 0.0, "spin moment of U": 0.0}, "volume_above_measured_percent": -3.8}, {"method": "optB88-vdW", "program": "VASP 6.6.1", "values": {"magnetic order": "none", "net spin moment": 0.0, "spin moment of U": 0.0}, "volume_above_measured_percent": -0.8}, {"method": "PBE+D3", "program": "our DFT code", "values": {"magnetic order": "none", "net spin moment": 0.0, "spin moment of U": 0.0}, "volume_above_measured_percent": -6.8, "vCPU_hours": 0.63, "longest_run": "Our DFT code, PBE+D3 single point (8 atoms, 6×6×6 k-mesh, spin-polarised, light settings): 1.8 min on 4 vCPUs (AMD EPYC)"}, {"method": "rev-vdW-DF2", "program": "VASP 6.6.1", "values": {"magnetic order": "none", "net spin moment": 0.0, "spin moment of U": 0.0}, "volume_above_measured_percent": -3.7}, {"method": "revPBE+D3", "program": "our DFT code", "values": {"magnetic order": "none", "net spin moment": 0.0, "spin moment of U": 0.0}, "volume_above_measured_percent": -8.7, "vCPU_hours": 0.64, "longest_run": "Our DFT code, revPBE+D3 single point (8 atoms, 6×6×6 k-mesh, spin-polarised, light settings): 2.1 min on 4 vCPUs (AMD EPYC)"}, {"method": "rVV10", "program": "VASP 6.6.1", "values": {"magnetic order": "none", "net spin moment": 0.0, "spin moment of U": 0.0}, "volume_above_measured_percent": 2.7}, {"method": "vdW-DF-cx", "program": "VASP 6.6.1", "values": {"magnetic order": "none", "net spin moment": 0.0, "spin moment of U": 0.0}, "volume_above_measured_percent": -5.4}, {"method": "vdW-DF2", "program": "VASP 6.6.1", "qualified_as": {"net spin moment": "in its own antiferromagnetic order"}, "values": {"magnetic order": "antiferromagnetic", "net spin moment": 0.0, "spin moment of U": 0.78}, "volume_above_measured_percent": 11.4}, {"method": "vdW-DF3-opt2", "program": "VASP 6.6.1", "values": {"magnetic order": "none", "net spin moment": 0.0, "spin moment of U": 0.0}, "volume_above_measured_percent": -4.0}], "meta-GGAs": [{"method": "LAK", "program": "VASP 6.6.1", "qualified_as": {"magnetic order": "its energy against the other sort of order wasn't established", "net spin moment": "in its own antiferromagnetic order"}, "values": {"magnetic order": "antiferromagnetic", "net spin moment": 0.0, "spin moment of U": 2.13}, "volume_above_measured_percent": 9.1}, {"method": "MS2", "program": "VASP 6.6.1", "values": {"magnetic order": "none", "net spin moment": 0.0, "spin moment of U": 0.0}, "volume_above_measured_percent": -8.3}, {"method": "OFR2", "program": "VASP 6.6.1", "values": {"magnetic order": "none", "net spin moment": 0.0, "spin moment of U": 0.0}, "volume_above_measured_percent": -5.9}, {"method": "revTPSS", "program": "VASP 6.6.1", "values": {"magnetic order": "none", "net spin moment": 0.0, "spin moment of U": 0.0}, "volume_above_measured_percent": -7.1}, {"method": "r²SCAN", "program": "our DFT code", "values": {"magnetic order": "ferromagnetic", "net spin moment": 1.61, "spin moment of U": 0.56}, "volume_above_measured_percent": -3.6, "vCPU_hours": 5.6, "longest_run": "Our DFT code, r²SCAN single point (8 atoms, 200 k-points, spin-polarised, light settings): 5.2 min on 4 vCPUs (Intel Xeon)"}, {"method": "r²SCAN", "program": "VASP 6.6.1", "qualified_as": {"magnetic order": "undecided"}, "values": {"magnetic order": "ferromagnetic", "net spin moment": 1.74, "spin moment of U": 0.6}, "volume_above_measured_percent": -3.5}, {"method": "r²SCAN+D3", "program": "our DFT code", "qualified_as": {"magnetic order": "undecided"}, "values": {"magnetic order": "ferromagnetic", "net spin moment": 1.48, "spin moment of U": 0.5}, "volume_above_measured_percent": -5.5, "vCPU_hours": 3.5, "longest_run": "Our DFT code, r²SCAN+D3 single point (8 atoms, 200 k-points, spin-polarised, light settings): 4.4 min on 4 vCPUs (AMD EPYC)"}, {"method": "r²SCAN+D4", "program": "our DFT code", "values": {"magnetic order": "ferromagnetic", "net spin moment": 1.54, "spin moment of U": 0.52}, "volume_above_measured_percent": -4.7, "vCPU_hours": 3.8, "longest_run": "Our DFT code, r²SCAN+D4 single point (8 atoms, 200 k-points, spin-polarised, light settings): 3.9 min on 4 vCPUs (Intel Xeon)"}, {"method": "r²SCAN+rVV10", "program": "our DFT code", "qualified_as": {"magnetic order": "undecided"}, "values": {"magnetic order": "ferromagnetic", "net spin moment": 1.5, "spin moment of U": 0.51}, "volume_above_measured_percent": -4.9, "vCPU_hours": 4.3, "longest_run": "Our DFT code, r²SCAN+rVV10 relaxation (8 atoms, 600 k-points, spin-polarised, 5 steps): 3.8 min on 16 vCPUs (AMD EPYC)"}, {"method": "SCAN", "program": "VASP 6.6.1", "notes": ["In our first four compounds of uranium, SCAN in VASP lay unusually far from r²SCAN, by 0.6 to 0.9 eV per U and 3 to 5% in volume. We haven't checked whether that comes from the functional or from its PAW file, which was made for PBE."], "values": {"magnetic order": "none", "net spin moment": 0.0, "spin moment of U": 0.0}, "volume_above_measured_percent": -8.5}], "hybrid functionals": [{"method": "B3LYP", "program": "our DFT code", "qualified_as": {"magnetic order": "its energy against the other sort of order wasn't established"}, "values": {"magnetic order": "ferrimagnetic", "net spin moment": 1.6, "spin moment of U": 1.63}, "volume_above_measured_percent": 9.3, "vCPU_hours": 46, "longest_run": "Our DFT code, B3LYP relaxation (16 atoms, 54 k-points, spin-polarised, 11 steps): 75 min on 16 vCPUs (AMD EPYC)", "notes_on_the_results": {"notes": ["Its relaxed structure has space group P4/mbm."]}}, {"method": "HSE06", "program": "our DFT code", "qualified_as": {"magnetic order": "its energy against the other sort of order wasn't established", "net spin moment": "in its own antiferromagnetic order"}, "values": {"magnetic order": "antiferromagnetic", "net spin moment": 0.0, "spin moment of U": 1.28}, "volume_above_measured_percent": -1.7, "vCPU_hours": 25, "longest_run": "Our DFT code, HSE06 relaxation (16 atoms, 54 k-points, spin-polarised, 6 steps): 26 min on 16 vCPUs (AMD EPYC)"}, {"method": "HSE06+D3", "program": "our DFT code", "qualified_as": {"magnetic order": "its energy against the other sort of order wasn't established", "net spin moment": "in its own antiferromagnetic order"}, "values": {"magnetic order": "antiferromagnetic", "net spin moment": 0.0, "spin moment of U": 1.15}, "volume_above_measured_percent": -8.3, "vCPU_hours": 16, "longest_run": "Our DFT code, HSE06+D3 relaxation (8 atoms, 75 k-points, spin-polarised, 6 steps): 22 min on 16 vCPUs (AMD EPYC)"}, {"method": "HSEsol", "program": "our DFT code", "qualified_as": {"magnetic order": "its energy against the other sort of order wasn't established", "net spin moment": "in its own antiferromagnetic order"}, "values": {"magnetic order": "antiferromagnetic", "net spin moment": 0.0, "spin moment of U": 1.2}, "volume_above_measured_percent": -4.8, "vCPU_hours": 26, "longest_run": "Our DFT code, HSEsol relaxation (16 atoms, 54 k-points, spin-polarised, 6 steps): 35 min on 16 vCPUs (AMD EPYC)"}, {"method": "PBE0", "program": "our DFT code", "qualified_as": {"magnetic order": "its energy against the other sort of order wasn't established"}, "values": {"magnetic order": "ferrimagnetic", "net spin moment": 0.04, "spin moment of U": 0.3}, "volume_above_measured_percent": -5.7, "vCPU_hours": 50, "longest_run": "Our DFT code, PBE0 relaxation (16 atoms, 54 k-points, spin-polarised, 8 steps): 64 min on 16 vCPUs (AMD EPYC)"}, {"method": "r²SCAN0", "program": "our DFT code", "qualified_as": {"magnetic order": "its energy against the other sort of order wasn't established"}, "values": {"magnetic order": "ferrimagnetic", "net spin moment": 3.65, "spin moment of U": 2.59}, "volume_above_measured_percent": 16.3, "vCPU_hours": 80, "longest_run": "Our DFT code, r²SCAN0 single point, with its SCF unconverged (16 atoms, 54 k-points, spin-polarised): 85 min on 16 vCPUs (AMD EPYC)"}, {"method": "r²SCANh", "program": "our DFT code", "qualified_as": {"magnetic order": "undecided", "net spin moment": "in its own antiferromagnetic order"}, "values": {"magnetic order": "antiferromagnetic", "net spin moment": 0.0, "spin moment of U": 1.21}, "volume_above_measured_percent": -2.1, "vCPU_hours": 22, "longest_run": "Our DFT code, r²SCANh relaxation (16 atoms, 54 k-points, spin-polarised, 6 steps): 24 min on 16 vCPUs (AMD EPYC)"}]}, "without_a_value": [{"methods": ["r²SCAN in ABINIT"], "why": "Our set-up doesn't run it."}, {"methods": ["r²SCAN-L in VASP"], "why": "It gave no result. The electrons settled in another state when the bands were calculated."}], "notes_on_the_results": {"notes_on_several_methods": [{"methods": ["vdW-DF2", "LAK", "r²SCAN", "r²SCAN+D3", "r²SCAN+D4", "r²SCAN+rVV10", "B3LYP", "HSE06", "HSE06+D3", "HSEsol", "PBE0", "r²SCAN0", "r²SCANh"], "note": "The real moments on uranium, and their order, may be quite different, and in many such metals they vanish."}]}}